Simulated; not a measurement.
{"formula": "CaZn2N2", "space_group": "P-3m1", "property": "surface energy and band edges", "of": {"face": "(0 0 0 1)", "termination": "Zn, with N at 0.60 Å beneath it as cut"}, "method": {"name": "r²SCAN on a slab, with HSE06 for the band edges that are marked so", "program": "dft", "known_error": "In our tests on ten faces, ionisation energies were on average 0.4 eV off in HSE06 and 0.8 in r²SCAN, and up to 1.1 and 1.7 too low (MgO), and seven faces' affinities 0.3 and 0.4 eV off on average, and up to 0.9 and 1.2; the surface energy is untested."}, "notes": ["The cut breaks 19.5 Zn–N (2.25 Å) bonds per nm², for the two new faces together.", "The slab is bare and stoichiometric. A learned potential (PET-OMat) chose its cut and starting positions, from which r²SCAN relaxed it, with its middle held. A reconstruction may have been missed.", "The remaining notes are on the crystal's structure and ground state.", "The gap in r²SCAN is typically 20 to 30% too narrow, by our tests."], "values": {"surface_energy_J_per_m2": 0.93, "ionisation_energy_eV": 3.94, "electron_affinity_eV": 2.81, "ionisation_energy_hse06_eV": 4.19, "electron_affinity_hse06_eV": 2.3, "gap_at_face_eV": 1.13, "tensile_surface_stress_averaged_over_directions_N_per_m": 3.0, "outer_atoms_move_out_from_slab_middle_A": {"Zn": -0.06}}, "structure": {"cell": {"a": 3.44, "c": 5.977}, "sites": [["Ca", "1a", 0, 0, 0], ["Zn", "2d", "1/3", "2/3", 0.3617], ["N", "2d", "1/3", "2/3", 0.7387]], "relaxed_in": "r²SCAN", "starting_structure": "a calculated one from the Materials Project", "slab": {"atoms": 20, "thickness_A": 23.9, "surface_cell": {"a": 3.44, "b": 3.44, "gamma": 120.0}}}, "ground_state": {"method": "r²SCAN", "program": "dft", "energy_above_hull_meV_per_atom": 0, "magnetic_order": "none"}, "run_times": {"this_property": ["The learned potential PET-OMat, first guess at the structure, which DFT may not use (5 atoms): 11 s on 4 vCPUs (AMD EPYC).", "The learned potential PET-OMat, screening and relaxations of candidate slabs, 3 runs (at most 128 atoms): from 42 s (1 face) to 2.4 min (12 faces) on 16 vCPUs, summing to 4.3 min.", "r²SCAN relaxation in a fixed cell, 2 runs (25 k-points, cell with vacuum): 8 s (20 atoms, 2 steps) and 26 s (15 atoms, 4 steps) on 4 vCPUs (AMD EPYC).", "r²SCAN single point, 6 runs: from 4 s (5 atoms, 180 k-points) to 12 s (20 atoms, 36 k-points, cell with vacuum) on 4 vCPUs, summing to 45 s.", "r²SCAN single point with band energies (20 atoms, 36 k-points, bands at 19 k-points, cell with vacuum): 22 s on 4 vCPUs (Intel Xeon).", "r²SCAN single point with band energies, 2 runs (40 atoms, bands at 31 k-points, cell with vacuum): 16 s (18 k-points) and 23 s (45 k-points) on 16 vCPUs (AMD EPYC).", "HSE06 single point (5 atoms, 288 k-points): 7 s on 16 vCPUs (AMD EPYC).", "r²SCAN single point with band energies, 2 runs (5 atoms, bands at 1 k-point): 4 s (288 k-points) and 4 s (144 k-points) on 4 vCPUs (Intel Xeon).", "HSE06 single point (15 atoms, 16 k-points, cell with vacuum): 23 s on 16 vCPUs (AMD EPYC).", "r²SCAN relaxation in a fixed cell, 4 runs (cell with vacuum): from 9 s (40 atoms, 15 k-points, 3 steps) to 28 s (30 atoms, 15 k-points, 5 steps) on 16 vCPUs, summing to 74 s.", "r²SCAN single point, 3 runs (30 atoms, cell with vacuum): from 20 s (8 k-points) to 50 s (15 k-points) on 4 vCPUs (Intel Xeon), summing to 1.9 min.", "r²SCAN single point, 3 runs (cell with vacuum): from 9 s (40 atoms, 18 k-points) to 36 s (30 atoms, 45 k-points) on 16 vCPUs, summing to 61 s.", "HSE06 single point, 2 runs (30 atoms, cell with vacuum): 22 s (8 k-points) and 1.8 min (15 k-points) on 16 vCPUs.", "Together these used 2.9 vCPU-hours.", "These runs were for 3 cuts of its faces together."]}}